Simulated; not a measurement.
{"subject": "Diffusion of B along the Σ5 (210)[001] symmetric tilt boundary of Mo (bcc)", "series": ["Solutes and the host's own atoms diffusing along the Σ5 (210)[001] symmetric tilt boundary of Mo (bcc), in which the moving element changes", "Diffusion of B along grain boundaries of Mo (bcc), in which the boundary changes", "Diffusion of B along the Σ5 (210)[001] symmetric tilt boundary of metals, in which the host changes"], "method": "Plane-wave PAW r²SCAN, at a cutoff of 450 eV, with no spin–orbit coupling, zero-point energy, tunnelling or entropy. The periodic cell has 146 sites and one defect, 7.0 Å from its images. Its size is fixed, as are the atoms at its second boundary, 13.1 Å away. The perfect crystal's cell has 128 sites, and meshes that are about as dense. A learned potential proposed the defect's forms and the hops between them, some of several atoms at once, within about 4.5 Å of the boundary. An optimiser of ours then relaxed on r²SCAN's forces the forms that might be lowest, and the forms and saddles of the lowest routes, aiming at 0.03 eV/Å, on 4 k-points and with a Gaussian smearing of 0.25 eV. Those runs had no spin. For some lesser hop it found only a path that stays under the route's top, and no saddle. Hops in which atoms pass from site to site in a ring round the cell were left out. Each relaxed hop was traced from end to end, in steps that move no atom by more than about 1 Å, so a short one may have no points but its ends and its top. No frequencies were calculated. Each energy is a single point on 24 k-points, with a search for lower electronic states, extrapolated from a smearing of 0.15 eV. There the program solves a few k-points and interpolates to the rest, and the search's trials take a coarser mesh. The other methods are such single points on r²SCAN's deciding structures, on 24 k-points, scaled to their own volume of Mo: PBEsol (300 eV, lengths × 0.9932) and RPBE (300 eV, lengths × 1.008). Lengths, charges and moments are r²SCAN's. A route is a chain of hops that carries B on without end, at least partly along the named direction, and its migration barrier is its highest point over that defect's lowest form. Each activation energy counts from the lowest state in its own cell, so where the boundary binds the mover it can have a higher one than the crystal and still carry more. An activation energy adds the cost of forming that defect from the lowest state of B in the same cell, with the host's atoms taken from or given to the perfect crystal. B was made to travel only as an interstitial.", "known_errors": "In random cases without a gap, a second search, twice as hard and on another potential, changed the easiest direction's value by 0.03 eV on average (2% of the mean value), and by over 0.1 eV in 4 of 32, and the other direction's by 0.02 eV on average (1% of the mean value), and by over 0.1 eV in 3 of 32. In tests, mostly of metals' grain boundaries, a new search in a cell of about twice the area changed the easiest direction's value by 0.15 eV on average (8% of the mean value), and by over 0.1 eV in 7 of 12, and the other direction's by 0.13 eV on average (6% of the mean value), and by over 0.1 eV in 3 of 11. One ordered boundary or interface at 0 K isn't a real one, which is more disordered and has many routes.", "lab_check": "This sort missed its lab check, of activation energies in metals. Differences between guests in one metal were off by 0.41 eV, or 148% of their measured size. Differences between metals' self-diffusion were off by 0.50 eV, or 54% of their measured size. Most guests' measurements are of the triple product, which includes segregation, and were compared with the route's top over the guest in the perfect crystal. The median of three of our higher-energy boundaries stood for a polycrystal. Each was taken in its easiest direction, though a real polycrystal needs the harder ones too.", "clean_boundary": {"method": "r²SCAN", "crystal": "bcc", "sigma": 5, "disorientation_deg": 36.87, "energy_J_m2": 2.16, "excess_volume_A": 0.24, "work_of_separation_J_m2": 4.6, "roomiest_hole_radius_A": 2.07, "roomiest_hole_radius_in_the_bulk_A": 1.76, "repeat_in_coincidence_cells": 4, "found_by": "A search of 8,089 trials on interatomic potentials, ranked by the learned PET-MAD, varied the grains' slide, the boundary's number of atoms and its repeat, at the crystal's composition. r²SCAN relaxed the lowest candidates, and this is the lowest of those that ended soundly, or the simplest that ties with it. Another form lies within 3% of its energy."}, "doubts": ["Some of these results are doubtful; see the notes after them."], "in_the_perfect_crystal": [{"defect": "B on a site", "searched": {"PET-MAD": {"starts": 5, "forms": 1}, "r²SCAN": {"forms": 1}}, "forms": [{"form": "A", "B": {"neighbours_A": {"Mo": [2.45, 2.46, 2.46, 2.47, 2.63]}, "next_atom_beyond_those_A": 3.0, "Voronoi_volume_A3": 14.9, "from_the_nearest_Mo_site_A": 0.48, "Bader_charge_e": -0.77}, "over_the_lowest_form_eV": {"r²SCAN": 0.0}}], "lowest_form_over_the_lowest_state_of_B_here_eV": {"r²SCAN": 0.35, "PBEsol": 0.19, "RPBE": 0.39}}, {"defect": "B as an interstitial", "searched": {"PET-MAD": {"starts": 18, "forms": 2, "paths": 10}, "r²SCAN": {"forms": 1, "paths": 1}}, "forms": [{"form": "A", "B": {"neighbours_A": {"Mo": [1.98, 1.98, 2.2, 2.2, 2.21, 2.21]}, "next_atom_beyond_those_A": 3.53, "Voronoi_volume_A3": 9.6, "Bader_charge_e": -1.09}, "over_the_lowest_form_eV": {"r²SCAN": 0.0}}], "lowest_form_over_the_lowest_state_of_B_here_eV": {"r²SCAN": 0.0, "PBEsol": 0.0, "RPBE": 0.0}, "main_hops": [{"hop": 1, "between_forms": ["A", "A"], "atoms_that_move_A": [["B", 1.58]], "B_at_the_top": {"neighbours_A": {"Mo": [2.04, 2.04, 2.04, 2.04]}, "next_atom_beyond_those_A": 2.77, "Voronoi_volume_A3": 10.5, "Bader_charge_e": -0.88}, "top_over_its_two_ends_eV": {"r²SCAN": [1.28, 1.28]}, "top_over_the_lowest_form_eV": {"r²SCAN": 1.28}}], "lowest_route_in_any_direction": {"hops_in_a_repeat": 2, "repeat_A": 3.15, "highest_hop": 1, "migration_barrier_eV": {"r²SCAN": 1.28, "PBEsol": 1.24, "RPBE": 1.2}}}], "at_the_boundary": [{"defect": "B on a site", "searched": {"PET-MAD": {"starts": 43, "forms": 27}, "r²SCAN": {"forms": 2}}, "forms": [{"form": "A", "B": {"height_A": 0.93, "neighbours_A": {"Mo": [2.31, 2.33, 2.38, 2.39, 2.4, 2.4, 2.43, 2.48, 2.67]}, "next_atom_beyond_those_A": 3.33, "Voronoi_volume_A3": 11.2, "from_the_nearest_Mo_site_A": 0.97, "Bader_charge_e": -1.04}, "host_atoms_well_off_their_sites": 1, "over_the_lowest_form_eV": {"r²SCAN": 0.0}}, {"form": "B", "B": {"height_A": 0.92, "neighbours_A": {"Mo": [2.32, 2.32, 2.39, 2.39, 2.39, 2.4, 2.43, 2.48, 2.66]}, "next_atom_beyond_those_A": 3.33, "Voronoi_volume_A3": 11.2, "from_the_nearest_Mo_site_A": 1.17, "Bader_charge_e": -1.04}, "host_atoms_well_off_their_sites": 2, "over_the_lowest_form_eV": {"r²SCAN": 0.02}}], "lowest_form_over_the_lowest_state_of_B_here_eV": {"r²SCAN": 0.0, "PBEsol": 0.0, "RPBE": 0.0}}, {"defect": "B as an interstitial", "searched": {"PET-MAD": {"starts": 224, "forms": 82, "paths": 921}, "r²SCAN": {"forms": 18, "paths": 18, "further_tops_looked_at": 20}}, "forms": [{"form": "A", "B": {"height_A": 1.09, "neighbours_A": {"Mo": [2.24, 2.25, 2.25, 2.25, 2.25, 2.32, 2.33, 2.53]}, "next_atom_beyond_those_A": 3.28, "Voronoi_volume_A3": 10.2, "Bader_charge_e": -1.13}, "over_the_lowest_form_eV": {"r²SCAN": 0.0}}, {"form": "B", "B": {"height_A": 1.09, "neighbours_A": {"Mo": [2.24, 2.24, 2.25, 2.25, 2.25, 2.32, 2.32, 2.53]}, "next_atom_beyond_those_A": 3.28, "Voronoi_volume_A3": 10.1, "Bader_charge_e": -1.13}, "over_the_lowest_form_eV": {"r²SCAN": 0.02}}, {"form": "C", "B": {"height_A": 0.59, "neighbours_A": {"Mo": [2.14, 2.15, 2.15, 2.19, 2.19, 2.29]}, "next_atom_beyond_those_A": 3.03, "Voronoi_volume_A3": 10.8, "Bader_charge_e": -1.08}, "over_the_lowest_form_eV": {"r²SCAN": 0.76}}, {"form": "D", "B": {"height_A": 0.57, "neighbours_A": {"Mo": [2.14, 2.15, 2.16, 2.18, 2.21, 2.3]}, "next_atom_beyond_those_A": 3.02, "Voronoi_volume_A3": 10.9, "Bader_charge_e": -1.08}, "over_the_lowest_form_eV": {"r²SCAN": 0.82}}, {"form": "E", "B": {"height_A": 0.45, "neighbours_A": {"Mo": [2.12, 2.14, 2.2, 2.23, 2.29, 2.31]}, "next_atom_beyond_those_A": 3.07, "Voronoi_volume_A3": 11.2, "Bader_charge_e": -1.05}, "over_the_lowest_form_eV": {"r²SCAN": 0.84}}, {"form": "F", "B": {"height_A": 0.02, "neighbours_A": {"Mo": [2.16, 2.17, 2.22, 2.23, 2.61, 2.65, 2.7, 2.76]}, "next_atom_beyond_those_A": 3.28, "Voronoi_volume_A3": 11.8, "Bader_charge_e": -0.97}, "over_the_lowest_form_eV": {"r²SCAN": 0.94}}, {"form": "G", "B": {"height_A": 2.75, "neighbours_A": {"Mo": [2.06, 2.1, 2.2, 2.2, 2.22, 2.23]}, "next_atom_beyond_those_A": 3.44, "Voronoi_volume_A3": 10.3, "Bader_charge_e": -1.11}, "over_the_lowest_form_eV": {"r²SCAN": 1.31}}, {"form": "H", "B": {"height_A": 2.2, "neighbours_A": {"Mo": [2.05, 2.13, 2.2, 2.2, 2.2, 2.21]}, "next_atom_beyond_those_A": 3.34, "Voronoi_volume_A3": 10.3, "Bader_charge_e": -1.07}, "over_the_lowest_form_eV": {"r²SCAN": 1.41}}, {"form": "I", "B": {"height_A": 0.01, "neighbours_A": {"Mo": [2.06, 2.06, 2.37, 2.39, 2.39, 2.55, 2.64]}, "next_atom_beyond_those_A": 3.26, "Voronoi_volume_A3": 11.6, "Bader_charge_e": -0.96}, "over_the_lowest_form_eV": {"r²SCAN": 1.51}}], "main_hops": [{"hop": 1, "between_forms": ["E", "F"], "atoms_that_move_A": [["B", 0.71]], "B_at_the_top": {"height_A": 0.08, "neighbours_A": {"Mo": [2.15, 2.18, 2.2, 2.26]}, "next_atom_beyond_those_A": 2.55, "Voronoi_volume_A3": 11.8, "Bader_charge_e": -0.97}, "top_over_its_two_ends_eV": {"r²SCAN": [0.1, 0.0]}, "top_over_the_lowest_form_eV": {"r²SCAN": 0.94}}, {"hop": 2, "between_forms": ["C", "D"], "atoms_that_move_A": [["B", 2.02], ["Mo", 0.85]], "B_at_the_top": {"height_A": 0.09, "neighbours_A": {"Mo": [2.13, 2.16, 2.19, 2.25]}, "next_atom_beyond_those_A": 2.62, "Voronoi_volume_A3": 11.9, "Bader_charge_e": -0.94}, "top": "A saddle that converged only to 0.23 eV/Å.", "top_over_its_two_ends_eV": {"r²SCAN": [0.47, 0.42]}, "top_over_the_lowest_form_eV": {"r²SCAN": 1.23}}, {"hop": 3, "between_forms": ["H", "G"], "atoms_that_move_A": [["B", 1.93]], "B_at_the_top": {"height_A": 2.36, "neighbours_A": {"Mo": [2.11, 2.12]}, "next_atom_beyond_those_A": 2.36, "Voronoi_volume_A3": 12.0, "Bader_charge_e": -0.92}, "top": "A saddle that converged only to 0.23 eV/Å.", "top_over_its_two_ends_eV": {"r²SCAN": [0.17, 0.27]}, "top_over_the_lowest_form_eV": {"r²SCAN": 1.58}}, {"hop": 4, "between_forms": ["F", "I"], "atoms_that_move_A": [["B", 1.94]], "B_at_the_top": {"height_A": 0.03, "neighbours_A": {"Mo": [2.05, 2.07]}, "next_atom_beyond_those_A": 2.43, "Voronoi_volume_A3": 12.2, "Bader_charge_e": -0.9}, "top_over_its_two_ends_eV": {"r²SCAN": [0.69, 0.13]}, "top_over_the_lowest_form_eV": {"r²SCAN": 1.64}}, {"hop": 5, "between_forms": ["G", "B"], "atoms_that_move_A": [["B", 3.17]], "B_at_the_top": {"height_A": 2.33, "neighbours_A": {"Mo": [2.06, 2.07, 2.11, 2.18]}, "next_atom_beyond_those_A": 2.69, "Voronoi_volume_A3": 11.7, "Bader_charge_e": -0.88}, "top_over_its_two_ends_eV": {"r²SCAN": [1.46, 2.75]}, "top_over_the_lowest_form_eV": {"r²SCAN": 2.77}}, {"hop": 6, "between_forms": ["H", "B"], "atoms_that_move_A": [["B", 2.72]], "B_at_the_top": {"height_A": 1.15, "neighbours_A": {"Mo": [2.01, 2.01, 2.11, 2.16, 2.19]}, "next_atom_beyond_those_A": 3.18, "Voronoi_volume_A3": 11.1, "Bader_charge_e": -0.89}, "top_over_its_two_ends_eV": {"r²SCAN": [1.67, 3.06]}, "top_over_the_lowest_form_eV": {"r²SCAN": 3.08}}], "lowest_route_along_[001]": {"highest_hop": 4, "migration_barrier_eV": {"r²SCAN": 1.64, "PBEsol": 1.68, "RPBE": 1.6}}, "lowest_route_along_[1-20]": {"hops_in_a_repeat": 3, "repeat_A": {"[001]": 0.0, "[1-20]": 7.04}, "highest_hop": 6, "migration_barrier_eV": {"r²SCAN": 3.08, "PBEsol": 3.07, "RPBE": 2.85}}}], "result": {"in the perfect crystal": {"carried_in_r²SCAN_by": "B as an interstitial", "activation_energy_eV": {"r²SCAN": 1.28, "PBEsol": 1.24, "RPBE": 1.2}}, "along [001]": {"carried_in_r²SCAN_by": "B as an interstitial", "activation_energy_eV": {"r²SCAN": 1.67, "PBEsol": 1.74, "RPBE": 1.65}}, "along [1-20]": {"carried_in_r²SCAN_by": "B as an interstitial", "activation_energy_eV": {"r²SCAN": 3.11, "PBEsol": 3.13, "RPBE": 2.9}}, "segregation_energy_eV_negative_if_bound": {"r²SCAN": -3.21, "PBEsol": -3.24, "RPBE": -3.0}, "easiest_top_over_the_lowest_state_in_the_perfect_crystal_eV": {"r²SCAN": -1.54, "PBEsol": -1.5, "RPBE": -1.35}, "easiest_direction_less_the_perfect_crystal_eV": {"r²SCAN": 0.39, "PBEsol": 0.5, "RPBE": 0.45}, "agreement": "The methods agree on the sign. In r²SCAN, PBEsol and RPBE the activation energy is higher along the boundary. They span 0.11 eV, or 22% of the largest.", "with_the_segregation_energy_counted": {"about": "That difference plus the segregation energy is the change in the activation energy of the flux of B, while it's dilute and in equilibrium with the perfect crystal. A strongly bound one soon fills its sites, and then gains less.", "easiest_direction_less_the_perfect_crystal_eV": {"r²SCAN": -2.82, "PBEsol": -2.73, "RPBE": -2.55}, "agreement": "The methods agree on the sign. In r²SCAN, PBEsol and RPBE that flux has a lower activation energy along the boundary. They span 0.27 eV, or 10% of the largest."}, "log10_rates": {"about": "The common logarithm of (kT/h) exp(−E/kT), per second, with that activation energy as E. The prefactor is assumed, and entropies and correlation are left out, so it may be off by a few powers of ten.", "at_100_C": {"easiest direction": {"r²SCAN": -9.7, "PBEsol": -10.6, "RPBE": -9.4, "spread": 1.2}, "perfect crystal": {"r²SCAN": -4.4, "PBEsol": -3.9, "RPBE": -3.3, "spread": 1.1}}, "at_400_C": {"easiest direction": {"r²SCAN": 0.6, "PBEsol": 0.1, "RPBE": 0.8, "spread": 0.7}, "perfect crystal": {"r²SCAN": 3.6, "PBEsol": 3.9, "RPBE": 4.2, "spread": 0.6}}}}, "structures": {"of": "B as an interstitial, at the boundary, relaxed in r²SCAN", "cell_A": [[12.6031, 0.0, 0.0], [0.0, 7.0453, 0.0], [0.0, 0.0, 26.1918]], "boundary_at_z_A": 13.1, "symbols": "Mo Mo Mo Mo Mo Mo Mo Mo Mo Mo Mo Mo Mo Mo Mo Mo Mo Mo Mo Mo Mo Mo Mo Mo Mo Mo Mo Mo Mo Mo Mo Mo Mo Mo Mo Mo Mo Mo Mo Mo Mo Mo Mo Mo Mo Mo Mo Mo Mo Mo Mo Mo Mo Mo Mo Mo Mo Mo Mo Mo Mo Mo Mo Mo Mo Mo Mo Mo Mo Mo Mo Mo Mo Mo Mo Mo Mo Mo Mo Mo Mo Mo Mo Mo Mo Mo Mo Mo Mo Mo Mo Mo Mo Mo Mo Mo Mo Mo Mo Mo Mo Mo Mo Mo Mo Mo Mo Mo Mo Mo Mo Mo Mo Mo Mo Mo Mo Mo Mo Mo Mo Mo Mo Mo Mo Mo Mo Mo Mo Mo Mo Mo Mo Mo Mo Mo Mo Mo Mo Mo Mo Mo Mo Mo Mo Mo B", "lowest_form_A": [[9.45, 1.68, 0.0], [4.4, 1.76, 0.13], [6.96, 1.77, 0.29], [11.81, 4.15, 1.01], [2.4, 4.18, 1.03], [8.64, 4.18, 1.04], [5.54, 4.22, 1.05], [0.78, 6.44, 1.41], [10.29, 6.4, 1.43], [3.93, 6.38, 1.48], [7.13, 6.35, 1.51], [11.78, 6.35, 24.68], [2.38, 6.38, 24.72], [8.61, 6.4, 24.76], [5.52, 6.44, 24.79], [0.76, 4.22, 25.15], [10.26, 4.18, 25.15], [3.9, 4.18, 25.16], [7.09, 4.15, 25.18], [11.94, 1.77, 25.9], [1.9, 1.76, 26.06], [11.82, 1.41, 2.28], [2.42, 1.39, 2.36], [8.66, 1.38, 2.45], [5.53, 1.37, 2.48], [0.81, 3.51, 3.02], [10.24, 3.51, 3.04], [3.97, 3.51, 3.06], [7.09, 3.51, 3.08], [11.83, 5.65, 3.66], [2.38, 5.64, 3.7], [8.68, 5.63, 3.72], [5.53, 5.63, 3.73], [0.8, 0.67, 4.4], [10.26, 0.66, 4.42], [3.94, 0.67, 4.44], [7.1, 0.66, 4.46], [11.83, 2.8, 5.11], [2.37, 2.8, 5.13], [8.68, 2.8, 5.16], [5.52, 2.81, 5.18], [0.8, 4.91, 5.81], [10.26, 4.9, 5.82], [3.95, 4.91, 5.83], [7.1, 4.91, 5.86], [11.82, 7.01, 6.51], [2.37, -0.03, 6.53], [8.68, 7.0, 6.56], [5.52, -0.04, 6.56], [0.79, 2.07, 7.23], [10.25, 2.07, 7.24], [3.94, 2.07, 7.25], [7.1, 2.05, 7.25], [11.82, 4.17, 7.91], [2.37, 4.17, 7.92], [8.68, 4.17, 7.94], [5.51, 4.17, 7.95], [0.79, 6.32, 8.63], [10.24, 6.31, 8.65], [3.95, 6.31, 8.66], [7.1, 6.29, 8.69], [11.82, 1.35, 9.36], [2.36, 1.35, 9.37], [8.68, 1.3, 9.4], [5.51, 1.3, 9.4], [0.79, 3.49, 10.0], [10.26, 3.46, 10.02], [3.93, 3.47, 10.02], [7.09, 3.41, 9.96], [11.81, 5.62, 10.63], [2.37, 5.62, 10.63], [8.66, 5.55, 10.78], [5.52, 5.55, 10.78], [0.79, 0.69, 11.59], [10.2, 0.6, 11.66], [3.98, 0.6, 11.66], [7.09, 0.57, 11.71], [11.83, 2.82, 12.05], [2.35, 2.83, 12.05], [8.69, 2.77, 12.05], [5.49, 2.77, 12.05], [0.78, 5.26, 12.78], [10.92, 5.38, 13.09], [3.25, 5.39, 13.1], [8.46, 5.37, 13.45], [5.7, 5.36, 13.46], [0.78, 2.93, 14.1], [10.21, 2.94, 14.12], [3.96, 2.94, 14.12], [7.08, 2.95, 14.11], [11.84, 0.67, 14.53], [2.32, 0.68, 14.53], [8.69, 0.79, 14.61], [5.47, 0.79, 14.62], [0.78, 5.67, 15.37], [10.22, 5.72, 15.56], [3.94, 5.72, 15.57], [7.08, 5.76, 15.62], [11.8, 3.57, 16.14], [2.36, 3.57, 16.14], [8.64, 3.59, 16.18], [5.52, 3.59, 16.19], [0.78, 1.43, 16.77], [10.23, 1.46, 16.82], [3.92, 1.46, 16.83], [7.08, 1.48, 16.84], [11.82, 6.4, 17.52], [2.35, 6.4, 17.53], [8.66, 6.41, 17.58], [5.5, 6.41, 17.58], [0.78, 4.26, 18.21], [10.23, 4.26, 18.26], [3.93, 4.26, 18.28], [7.08, 4.27, 18.3], [11.8, 2.15, 18.92], [2.35, 2.16, 18.92], [8.65, 2.15, 18.96], [5.5, 2.15, 18.96], [0.78, 0.04, 19.62], [10.23, 7.09, 19.65], [3.92, 0.05, 19.66], [7.07, 7.09, 19.7], [11.8, 4.98, 20.34], [2.35, 4.98, 20.35], [8.65, 4.98, 20.38], [5.5, 4.97, 20.39], [0.77, 2.87, 21.0], [10.22, 2.87, 21.03], [3.92, 2.86, 21.06], [7.07, 2.87, 21.09], [11.8, 0.72, 21.73], [2.35, 0.73, 21.75], [8.64, 0.72, 21.78], [5.5, 0.72, 21.79], [0.78, 5.68, 22.46], [10.22, 5.68, 22.48], [3.92, 5.69, 22.5], [7.07, 5.69, 22.54], [11.82, 3.55, 23.1], [2.33, 3.56, 23.12], [8.66, 3.55, 23.15], [5.49, 3.55, 23.16], [0.77, 1.4, 23.71], [10.24, 1.41, 23.74], [3.87, 1.42, 23.82], [7.08, 1.44, 23.92], [7.09, 4.35, 12.0]], "top_of_the_easiest_route_A": [[9.45, 1.68, 0.0], [4.4, 1.76, 0.13], [6.96, 1.77, 0.29], [11.81, 4.15, 1.01], [2.4, 4.18, 1.03], [8.64, 4.18, 1.04], [5.54, 4.22, 1.05], [0.78, 6.44, 1.41], [10.29, 6.4, 1.43], [3.93, 6.38, 1.48], [7.13, 6.35, 1.51], [11.78, 6.35, 24.68], [2.38, 6.38, 24.72], [8.61, 6.4, 24.76], [5.52, 6.44, 24.79], [0.76, 4.22, 25.15], [10.26, 4.18, 25.15], [3.9, 4.18, 25.16], [7.09, 4.15, 25.18], [11.94, 1.77, 25.9], [1.9, 1.76, 26.06], [11.81, 1.42, 2.27], [2.41, 1.41, 2.36], [8.65, 1.39, 2.44], [5.52, 1.39, 2.48], [0.8, 3.53, 3.02], [10.23, 3.53, 3.03], [3.96, 3.54, 3.06], [7.08, 3.53, 3.08], [11.81, 5.67, 3.65], [2.35, 5.67, 3.69], [8.66, 5.66, 3.7], [5.5, 5.66, 3.73], [0.78, 0.7, 4.39], [10.24, 0.69, 4.41], [3.92, 0.7, 4.44], [7.08, 0.7, 4.45], [11.8, 2.84, 5.1], [2.34, 2.84, 5.14], [8.64, 2.84, 5.14], [5.49, 2.84, 5.18], [0.76, 4.94, 5.8], [10.22, 4.94, 5.8], [3.91, 4.95, 5.84], [7.06, 4.95, 5.84], [11.79, 7.05, 6.48], [2.33, 0.01, 6.54], [8.64, 7.05, 6.53], [5.47, 0.01, 6.56], [0.75, 2.12, 7.21], [10.21, 2.11, 7.22], [3.9, 2.12, 7.26], [7.05, 2.11, 7.25], [11.78, 4.23, 7.89], [2.32, 4.23, 7.94], [8.62, 4.22, 7.9], [5.47, 4.22, 7.94], [0.74, 6.35, 8.6], [10.19, 6.35, 8.61], [3.88, 6.37, 8.67], [7.03, 6.36, 8.64], [11.74, 1.4, 9.28], [2.31, 1.4, 9.38], [8.61, 1.4, 9.36], [5.46, 1.4, 9.4], [0.72, 3.53, 9.99], [10.17, 3.52, 9.99], [3.9, 3.54, 10.04], [7.06, 3.53, 10.02], [11.7, 5.64, 10.64], [2.29, 5.6, 10.77], [8.61, 5.66, 10.61], [5.48, 5.66, 10.67], [0.59, 0.7, 11.38], [10.17, 0.68, 11.58], [3.77, 0.64, 11.7], [6.98, 0.71, 11.61], [11.74, 2.89, 12.0], [2.35, 2.99, 12.06], [8.64, 2.84, 12.05], [5.51, 2.9, 12.07], [-0.2, 5.25, 13.12], [9.9, 5.29, 12.92], [2.33, 5.42, 13.43], [7.31, 5.3, 12.85], [4.83, 5.4, 13.14], [0.86, 2.8, 14.11], [10.3, 2.85, 14.12], [3.94, 2.94, 14.16], [7.08, 2.9, 14.12], [11.91, 0.64, 14.52], [2.62, 0.74, 14.95], [8.72, 0.6, 14.51], [5.62, 0.66, 14.57], [0.86, 5.65, 15.58], [10.36, 5.64, 15.43], [4.02, 5.64, 15.61], [7.13, 5.63, 15.41], [11.89, 3.51, 16.14], [2.41, 3.54, 16.22], [8.72, 3.52, 16.13], [5.55, 3.52, 16.18], [0.84, 1.4, 16.87], [10.29, 1.38, 16.78], [4.05, 1.42, 16.94], [7.16, 1.38, 16.8], [11.86, 6.35, 17.53], [2.42, 6.34, 17.63], [8.72, 6.35, 17.51], [5.6, 6.35, 17.58], [0.83, 4.22, 18.28], [10.28, 4.22, 18.22], [4.0, 4.22, 18.32], [7.15, 4.21, 18.26], [11.84, 2.11, 18.93], [2.4, 2.12, 18.99], [8.7, 2.11, 18.93], [5.57, 2.12, 18.98], [0.81, 0.0, 19.66], [10.26, 7.04, 19.62], [3.99, 0.0, 19.71], [7.13, 7.05, 19.66], [11.83, 4.94, 20.35], [2.4, 4.94, 20.4], [8.69, 4.94, 20.36], [5.56, 4.94, 20.4], [0.8, 2.84, 21.03], [10.25, 2.83, 21.02], [3.97, 2.83, 21.09], [7.12, 2.83, 21.08], [11.82, 0.69, 21.74], [2.39, 0.69, 21.78], [8.67, 0.7, 21.76], [5.54, 0.7, 21.8], [0.8, 5.65, 22.47], [10.24, 5.66, 22.47], [3.96, 5.66, 22.52], [7.1, 5.67, 22.52], [11.83, 3.53, 23.11], [2.35, 3.53, 23.14], [8.68, 3.53, 23.15], [5.52, 3.53, 23.17], [0.78, 1.38, 23.72], [10.25, 1.39, 23.74], [3.89, 1.4, 23.84], [7.11, 1.42, 23.91], [1.76, 0.77, 13.07]]}, "notes_on_the_results": {"doubts": ["For B as an interstitial, at the boundary: in this narrow cell it can travel through its periodic image, by a closed row of displaced atoms or by leaving a part of itself behind, which is no lone defect's route. Such forms, and the hops whose proposed paths do so, were set aside. "]}, "run_times": ["search for forms and paths on the learned potential PET-MAD, 21 runs (128 to 147 atoms): 2 to 2,104 s each on 8 vCPUs (AMD EPYC, AMD EPYC 9755, Intel Xeon).", "search for forms and paths on the learned potential PET-MAD, 2 runs (147 atoms): 1,403 to 7,238 s each on 16 vCPUs (AMD EPYC, Intel Xeon).", "r²SCAN relaxations of forms, paths and saddles in the DFT code, 66 runs (128 to 147 atoms): 319 to 9,640 s each on 8 vCPUs (AMD EPYC, AMD EPYC 9755, Intel Xeon).", "r²SCAN single point, with a search for lower electronic states, in the DFT code, 20 runs (128 to 147 atoms): 31 to 54 s each on one H100.", "PBEsol stresses of the perfect crystal, for its lattice, in the DFT code (1 atoms): 5 s on 16 vCPUs (AMD EPYC).", "PBEsol single point, with a search for lower electronic states, in the DFT code, 9 runs (128 to 147 atoms): 21 to 46 s each on one H100.", "RPBE stresses of the perfect crystal, for its lattice, in the DFT code (1 atoms): 4 s on 16 vCPUs (AMD EPYC).", "RPBE single point, with a search for lower electronic states, in the DFT code, 9 runs (128 to 147 atoms): 15 to 26 s each on one H100.", "r²SCAN single point, with a search for lower electronic states, in the DFT code (146 atoms): 46 s on one H200.", "PBEsol single point, with a search for lower electronic states, in the DFT code (146 atoms): 21 s on one H200.", "RPBE single point, with a search for lower electronic states, in the DFT code (146 atoms): 22 s on one H200.", "r²SCAN single point, with a search for lower electronic states, in the DFT code (128 atoms): 265 s on 16 vCPUs (AMD EPYC).", "PBEsol single point, with a search for lower electronic states, in the DFT code (128 atoms): 143 s on 16 vCPUs (AMD EPYC).", "RPBE single point, with a search for lower electronic states, in the DFT code (128 atoms): 108 s on 16 vCPUs (AMD EPYC)."]}